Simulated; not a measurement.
{"property": "XPS core-level shifts at a defect", "host": "β-Si₃N₄", "formula": "Si3N4", "space_group": "P6_3/m", "defect": "Ta on a site of Si", "symbol": "Ta_Si(-1)", "charge": -1, "series": ["Core-level shifts of Ta in β-Si₃N₄", "Core-level shifts of the host's atoms around a guest on a site of Si in β-Si₃N₄"], "method": "Every value is calculated by DFT, and not measured, in the plane-wave PAW program VASP 6.6.1. The cell has 168 sites, on a lattice from r²SCAN in our DFT code, with one mean-value k-point, a cutoff of 410 eV and the PAW files N, Si_GW and Ta_pv. The start is the lowest state of this charge in an earlier search of many sites, shapes and spins, in r²SCAN and HSE06. Its relaxation is in the meta-GGA r²SCAN, as a closed shell. That state's bonds, charges and core levels are used to choose at most three atoms, within 5.5 Å of the defect. On that structure, r²SCAN, the screened hybrid HSE06 and the GGA PBEsol give each one's binding energy as the difference of two total energies (ΔSCF), without and with a whole core hole. Its electron leaves the cell, the valence electrons relax, and the atoms and the other core electrons are held. The hole has no spin, and there is no spin–orbit coupling. Such an energy holds a constant of the PAW file, so only its shift is given, from a reference in the same supercell. Our own code aligns each cell with the perfect one by its far atoms' core levels, and takes out the potential of a charged defect's images, as Kumagai and Oba's point charges (Phys. Rev. B 89, 195205) in the crystal's calculated static permittivity. Bader charges are from critic2, with the smooth valence density summed in the whole density's basins, so they can differ from all-electron ones. The warm-ups start from neutral atoms' density, which in a charged cell draws a harmless warning from VASP's mixer (BRMIX).", "definitions": "A positive shift is to a higher binding energy. It's that between two peaks of one sample, with one Fermi level, in the limit of few defects. A defect that moves the Fermi level also moves all the peaks together, which isn't counted. A charged defect's own potential is counted, with no screening by free carriers or by a nearby defect of the other sign. The initial-state part is from the Kohn–Sham core level in the ground state, and the screening part is the rest, which is negative where the electrons screen the hole better than at the reference. The final state is the one that an SCF with a closed shell reached, and there are no satellites, widths or intensities. Few atoms lie beside a dilute defect, so a shift doesn't show that its peak could be seen. A small v is a vacancy.", "lab_check": "This method missed its lab check, whose mark was a mean miss of 25%. On 36 shifts of a host's atom with one or two known bonds changed, r²SCAN's mean miss was 0.63 eV, or 56% of the measured shifts' mean size (59% in HSE06 and 52% in PBEsol). Of the 34 that were measured at 0.3 eV or more, it gave 33 the right sign and 1 almost no shift, but it gave the smaller shift of Si–H in silicon the wrong sign. All are lines of O, C, Si, Ge or As, so no metal's line was checked, and none was measured at a lone defect in a bulk crystal. They are of the same bond at a surface, at an interface or in a film, where its strain, screening and charge differ. Our shift was too large in 13 of the 14 where our defect was charged (mostly O–H), and too small in 15 of the 22 where it was neutral. On 6 shifts between two forms of a guest, mostly in heavily doped or implanted samples, r²SCAN's mean miss was 2.55 eV (89%), with every sign right. Most of that miss is from two shifts in SiO₂ between forms of opposite charge, which it made about 2.5 times too large.", "known_error": "In our tests in r²SCAN, a cell about twice as large moved 35 shifts at 16 charged defects by a mean 0.02 eV (1.5% of their mean size) and at most 0.08, and 12 shifts at 6 neutral ones by a mean 0.04 eV (6%) and at most 0.15, at a deep defect in silicon. A cutoff of 600 eV with harder PAW files for the light elements moved 20 shifts by a mean 0.01 eV (0.7%). Like atoms' core levels in the perfect cells differ by up to 0.04 eV, and mostly by under 0.01, so a shift of under 0.1 eV means little. Searching 47 defects again, with three times the random moves, found a state that was over 0.1 eV lower at 5 of their 154 stable charges (3%), all in oxides.", "notes": ["In the search for starts, another spin was too close to this closed shell to tell which is lower.", "In our test on one pair of gas molecules, the frozen core of this PAW file for Ta made the Ta 4f shift 16% larger than all-electron ΔSCF's in PySCF."], "lines": [{"line": "Ta 4f", "atom": "Ta1", "which": "the defect's own Ta", "neighbours_in_r²SCAN": "5 N at 1.95 to 2.67 Å", "Bader_charge_in_r²SCAN_e": 1.91, "against": "the line of Ta_Si(+1) in the same crystal", "shift_eV": {"r²SCAN": -3.07, "HSE06": -3.28, "PBEsol": -2.78}, "agreement_between_methods": "The three methods agree on the sign. They span 0.50 eV, or 16% of their mean size.", "parts_in_r²SCAN_eV": {"initial_state": -2.85, "screening": -0.22}, "alignment_and_images_included_in_r²SCAN_eV": -0.85, "reference_sites_in_r²SCAN": [{"neighbours": "5 N at 1.91 to 2.87 Å", "Bader_charge_e": 2.5}]}, {"line": "N 1s", "atom": "N4", "which": "the N whose bonds the defect changes most, or one of several such, which is on or near a site of its own, 2.0 Å from the nearest part of the defect", "neighbours_in_r²SCAN": "2 Si at 1.68 to 1.70 Å and 1 Ta at 1.99 Å", "Bader_charge_in_r²SCAN_e": -2.1, "against": "the line of N on the same kind of site in the perfect crystal", "shift_eV": {"r²SCAN": -1.11, "HSE06": -1.12, "PBEsol": -1.03}, "shift_from_the_mean_line_of_all_its_sites_eV": {"r²SCAN": -1.41, "HSE06": -1.42, "PBEsol": -1.32}, "agreement_between_methods": "The three methods agree on the sign. They span 0.09 eV, or 8% of their mean size.", "parts_in_r²SCAN_eV": {"initial_state": -0.79, "screening": -0.32}, "alignment_and_images_included_in_r²SCAN_eV": -0.39, "reference_sites_in_r²SCAN": [{"share": 0.75, "neighbours": "3 Si at 1.73 to 1.74 Å", "Bader_charge_e": -2.31, "shift_from_the_mean_eV": 0.1}, {"is_this_atom's": true, "share": 0.25, "neighbours": "3 Si at 1.73 Å", "Bader_charge_e": -2.31, "shift_from_the_mean_eV": -0.3}]}, {"line": "N 1s", "atom": "N2", "which": "of the N at and around the defect, the one with the largest initial-state shift, which is on or near a site of its own, 1.9 Å from the nearest part of the defect", "neighbours_in_r²SCAN": "2 Si at 1.66 to 1.69 Å and 1 Ta at 1.95 Å", "Bader_charge_in_r²SCAN_e": -2.13, "against": "the line of N on the same kind of site in the perfect crystal", "shift_eV": {"r²SCAN": -1.62, "HSE06": -1.63, "PBEsol": -1.51}, "shift_from_the_mean_line_of_all_its_sites_eV": {"r²SCAN": -1.52, "HSE06": -1.52, "PBEsol": -1.42}, "agreement_between_methods": "The three methods agree on the sign. They span 0.12 eV, or 8% of their mean size.", "parts_in_r²SCAN_eV": {"initial_state": -1.28, "screening": -0.34}, "alignment_and_images_included_in_r²SCAN_eV": -0.39, "reference_sites_in_r²SCAN": [{"is_this_atom's": true, "share": 0.75, "neighbours": "3 Si at 1.73 to 1.74 Å", "Bader_charge_e": -2.31, "shift_from_the_mean_eV": 0.1}, {"share": 0.25, "neighbours": "3 Si at 1.73 Å", "Bader_charge_e": -2.31, "shift_from_the_mean_eV": -0.3}]}], "structure_in_r²SCAN": {"shape": "One Ta lies 0.36 Å from a 4-fold site of Si, with 5 N at 1.95 to 2.67 Å.", "largest_force_eV_per_Å": 0.02, "triplet_above_the_closed_shell_at_this_structure_and_k_point_eV": 0.94, "nearest_and_most_shifted_atoms": {"columns": "atom, x, y and z (Å from the defect's middle), Bader charge (e), and initial-state shift (eV; N 1s, Si 2p and Ta 4f) from its own site in the perfect crystal, or for one of the defect's own atoms from its reference", "rows": ["Ta1 0.000 0.000 0.000 +1.91 -2.85", "N2 -0.510 -0.575 1.789 -2.13 -1.28", "N3 -0.510 -0.572 -1.791 -2.13 -1.28", "N4 0.565 1.910 -0.006 -2.10 -0.79", "N5 1.912 -0.802 0.001 -2.13 -0.70", "N6 -2.121 1.615 -0.001 -2.30 +0.23", "Si7 -1.854 -1.505 -1.354 +2.97 -0.96", "Si8 -1.857 -1.505 1.355 +2.97 -0.96", "Si9 -0.840 2.826 -0.006 +3.08 -0.52", "Si10 0.396 -0.017 3.058 +3.09 -0.91", "Si11 0.395 -0.015 -3.061 +3.09 -0.92", "N12 -1.867 -2.611 0.000 -2.35 -0.82", "Si13 2.180 2.424 -0.003 +3.09 -0.52", "Si14 2.747 -1.183 -1.450 +3.08 -0.45", "Si15 2.749 -1.182 1.451 +3.08 -0.45", "N16 0.571 1.707 2.941 -2.32 -0.29", "N17 -1.886 -2.512 -2.889 -2.30 -0.85", "N18 -1.890 -2.510 2.890 -2.30 -0.84"]}, "references": {"Ta_Si(+1)": "One Ta lies on a 4-fold site of Si, with 5 N at 1.91 to 2.87 Å."}, "primitive_cell_Å": ["0.0000 0.0000 -2.9061", "3.8027 -6.5865 0.0000", "-7.6055 0.0000 0.0000"], "supercell_matrix": [[0, 2, 1], [0, 1, -1], [-4, -1, 0]], "nearest_image_Å": 13.2}, "run_times": ["r²SCAN relaxation in VASP, with core levels and a triplet's single point, 2 runs (168 atoms): 594 to 880 s each on 16 vCPUs (AMD EPYC, Intel Xeon).", "r²SCAN relaxation of the perfect cell in VASP, with core levels and Bader charges (168 atoms): 447 s on 16 vCPUs (AMD EPYC).", "r²SCAN single point in VASP, and its Bader charges in critic2, 3 runs (168 atoms): 256 to 337 s each on 16 vCPUs (AMD EPYC, Intel Xeon).", "r²SCAN single points without a core hole and with each, in VASP, from a semilocal warm-up, 3 runs (168 atoms): 740 to 1,149 s each on 16 vCPUs (AMD EPYC, Intel Xeon).", "HSE06 single point without a core hole, in VASP, from a semilocal warm-up, 3 runs (168 atoms): 684 to 945 s each on 16 vCPUs (AMD EPYC, Intel Xeon).", "HSE06 single point with a core hole, in VASP, from a semilocal warm-up, 6 runs (168 atoms): 648 to 1,347 s each on 16 vCPUs (AMD EPYC, Intel Xeon).", "PBEsol single points without a core hole and with each, in VASP, from a semilocal warm-up, 3 runs (168 atoms): 309 to 522 s each on 16 vCPUs (AMD EPYC, Intel Xeon).", "PBEsol single point without a core hole, in VASP, from a semilocal warm-up (168 atoms): 168 s on 16 vCPUs (AMD EPYC)."]}